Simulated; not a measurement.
{"formula": "Ca2NiRuSn4", "space_group": "Amm2", "property": "optical response and colour of a metal", "method": {"name": "r²SCAN", "program": "dft", "known_error": "In our tests on 21 metals, its reflectance near 633 nm missed the measured one by 4 percentage points in the median, but by 19 to 28 in copper, TiN and AuAl₂, and in an earlier test by 38 in VN."}, "notes": ["The spectrum is that of independent particles, without local fields or spin–orbit coupling. The free electrons' damping isn't calculated, but taken as 0.1 eV. The transitions between bands are smeared by 0.1 eV, and their lifetimes, which would smooth peaks and dips, are left out.", "A reflectance is a flat surface's at normal incidence, and the colour is that of its mirror reflection in daylight. They and ε are means over polarisations. The film is free-standing and has that mean ε, and the sunlight is AM1.5G. The sphere is far smaller than the wavelength, and a value for a range is a mean over photon energy. The dip is the lowest clear local minimum from 390 to 750 nm, and its place is only rough.", "The lowest plasmon is taken as the first energy at which ε₁ rises through zero with an ε₂ under 2, or under 5 if that zero is sharp. The strongest peak of energy loss can lie far higher. Over 8 eV ε₁ often grazes zero, so the plasmon can be many eV wide, and another zero could have counted. Its energy hasn't been tested against measurement."], "values": {"unscreened_plasma_energy_of_free_electrons_eV": 3.62, "least_unscreened_plasma_energy_over_polarisations_eV": 3.07, "polarisation_of_plasmon_and_onset": "along b", "lowest_plasmon_eV": 14.65, "interband_onset_eV": null, "reflectance_percent": {"450 nm": 46, "550 nm": 47, "633 nm": 44, "650 nm": 44}, "permittivity_at_633_nm": {"ε1": 4.0, "ε2": 15}, "dip_in_reflectance": {"wavelength_nm": 640, "reflectance_percent": 44}, "interband_ε2": {"0.5 eV": 60, "0.75 eV": 37, "1 eV": 23, "1.25 eV": 24, "1.5 eV": 19, "2 eV": 15, "3 eV": 15, "5 eV": 8.6}, "colour_CIELAB": {"L*": 74, "a*": -1, "b*": -1, "C*": 1}, "sunlight_absorbed_by_an_opaque_piece_percent": 46, "daylight_through_a_10_nm_film_percent": 28, "width_of_hyperbolic_range_eV": 0.0, "absorption_of_a_small_sphere_in_water_um2_per_um3": {"400 to 700 nm": 15, "700 to 1350 nm": 7.1}, "mean_interband_ε2_from_800_to_2500_nm": 30}, "structure": {"cell": {"a": 7.398, "b": 4.285, "c": 11.003}, "sites": [["Ca", "2a", 0, 0, 0], ["Ca", "2b", 0.5, 0, 0.1276], ["Ni", "2a", 0, 0, 0.2758], ["Ru", "2b", 0.5, 0, 0.8522], ["Sn", "4c", 0.1976, 0, 0.7091], ["Sn", "4c", 0.2934, 0, 0.4154]], "relaxed_in": "r²SCAN", "starting_structure": "a calculated one from the Open Quantum Materials Database"}, "ground_state": {"method": "r²SCAN", "program": "dft", "energy_above_hull_meV_per_atom": 5, "magnetic_order": "none"}, "notes_on_the_results": {"notes": ["The free electrons' plasma energy is 3.62 eV (3.2 along a, 4.5 along b and 3.1 along c). The plasmon is given for light polarised along b, where the crystal conducts best. That polarisation's ε₁ first rises through zero at 1.72 eV, but with an ε₂ of 12 that is too damped to count as a plasmon. The lowest zero that is sharp, or has little loss, is the plasmon at 14.65 eV.", "For light polarised along b, the ε₂ of the transitions between bands is already over 1 at 0.3 eV, the lowest energy that is looked at, so no onset is given. A clear window, in which it stays under 1 just above the plasmon, is looked for only where the plasmon lies under 5 eV.", "At 633 nm, depending on the polarisation, it reflects 45% along a, 39% along b and 48% along c, a contrast of 9 points.", "The absorption of a small sphere of it in water has no strong, clear peak between 0.5 and 5 eV, but rises to 60 μm² per μm³ by 5 eV. The sphere's plasmon needs ε₁ near −3.5 and a small ε₂.", "From 0.62 eV to 1.72 eV, ε₁ is negative for one polarisation and positive for another, and that is the widest of several such stretches. But to count as hyperbolic it has to be larger in size than ε₂ in both, and no such range is 0.05 eV wide. Within that stretch it comes nearest at 1.11 eV, where ε is −9.0 + 20i along a, −8.6 + 19i along b and 12 + 28i along c."]}, "run_times": {"this_property": ["r²SCAN single point with independent-particle optics (8 atoms, 320 k-points, 80-point k-mesh for the optics, 126 bands, k·p interpolation between the k-points): 94 s on 4 vCPUs (AMD EPYC)."]}}